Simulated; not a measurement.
{"material": "amorphous Ge₄₄As₈Se₂₄Te₂₄", "nominal_atomic_percent": {"As": 8.0, "Ge": 44.0, "Se": 24.0, "Te": 24.0}, "how_its_cells_were_made": "A learned potential (a NEP) cooled 6 melts of about 100 atoms (starting temperature 1200 K) at 0.7 K/ps, under 0.3 GPa, and another, PET-MAD, annealed them. VASP, in r²SCAN+rVV10 without spin, then relaxed each glass's atoms and volume at 0 K. The melts were cooled under a load, which was chosen to bring six trial glasses near their measured densities. So fast a quench leaves more disorder than a real glass has, and the composition may really crystallise or unmix.", "cell": "Number 1 of 6. One cell's values scatter about the glass's.", "atoms_in_the_cell": {"As": 8, "Ge": 44, "Se": 24, "Te": 24}, "structure": {"method": "A learned potential's quench, last relaxed in r²SCAN+rVV10 by our DFT code.", "cubic_cell_side_angstrom": 14.342, "positions_angstrom": {"As": [[4.4, 0.02, 0.55], [4.7, 2.65, 7.23], [3.96, 13.09, 7.85], [9.8, 7.14, 10.84], [12.16, 12.16, 14.08], [12.83, 0.16, 14.33], [2.93, 1.01, 7.82], [9.58, 4.99, 12.07]], "Ge": [[3.73, 12.27, 1.91], [8.16, 1.67, 4.96], [0.83, 7.87, 8.85], [3.75, 6.76, 6.02], [3.5, 4.26, 13.04], [10.64, 5.83, 14.11], [13.88, 3.38, 11.79], [0.52, 8.42, 4.17], [7.87, 7.82, 1.67], [12.16, 12.04, 11.64], [12.61, 2.22, 7.52], [11.79, 1.44, 12.45], [13.78, 1.99, 3.11], [13.97, 10.82, 10.51], [6.77, 10.65, 4.27], [2.74, 13.94, 4.16], [2.06, 0.87, 0.72], [9.24, 9.68, 0.34], [4.57, 12.85, 5.46], [0.02, 5.45, 0.23], [0.02, 7.92, 1.09], [7.21, 14.27, 1.77], [1.35, 0.57, 5.97], [3.76, 10.82, 12.97], [9.64, 12.4, 13.98], [9.48, 4.53, 7.43], [1.81, 5.32, 3.62], [1.53, 1.29, 9.96], [5.42, 2.4, 9.61], [10.59, 1.43, 5.86], [5.48, 5.9, 9.51], [7.65, 11.78, 11.88], [5.65, 9.53, 13.94], [6.63, 5.9, 13.17], [6.3, 13.13, 8.66], [1.21, 11.54, 7.0], [9.83, 14.06, 10.09], [8.88, 6.67, 8.59], [10.47, 1.02, 1.81], [2.59, 10.09, 10.9], [11.7, 4.33, 10.97], [8.46, 10.63, 6.23], [6.36, 14.29, 4.24], [10.14, 8.23, 4.59]], "Se": [[2.34, 10.85, 0.5], [6.31, 11.06, 9.8], [0.77, 14.16, 2.57], [10.36, 10.68, 4.72], [0.58, 8.96, 11.68], [0.48, 5.63, 12.26], [7.68, 9.31, 12.66], [6.83, 0.58, 10.2], [3.54, 2.33, 11.14], [12.29, 4.19, 0.4], [14.03, 13.59, 6.98], [4.55, 10.5, 5.25], [8.31, 2.15, 2.55], [4.13, 5.12, 4.27], [1.56, 12.19, 10.27], [2.2, 7.7, 2.59], [5.58, 7.39, 0.73], [6.94, 4.15, 10.18], [12.45, 14.21, 10.58], [9.43, 13.08, 2.03], [6.64, 7.42, 8.14], [11.76, 0.5, 3.93], [0.45, 2.66, 5.32], [12.96, 7.54, 3.08]], "Te": [[8.46, 13.2, 7.16], [4.36, 6.74, 11.7], [0.87, 6.77, 6.2], [5.81, 3.59, 14.15], [0.23, 3.57, 9.09], [0.3, 10.95, 4.45], [11.48, 4.15, 5.77], [1.78, 3.58, 1.24], [7.25, 8.0, 4.23], [9.0, 5.5, 1.75], [9.99, 11.23, 10.43], [13.54, 9.99, 8.04], [4.52, 13.27, 12.53], [7.37, 4.03, 5.99], [12.09, 6.59, 9.65], [0.77, 14.21, 13.09], [6.27, 11.23, 1.48], [10.36, 2.75, 9.24], [9.26, 0.54, 12.79], [3.29, 9.02, 8.63], [4.32, 1.6, 3.59], [10.09, 8.61, 7.33], [3.48, 4.86, 8.11], [11.43, 8.3, 13.86]]}}, "density": {"method": "The volume that VASP's r²SCAN+rVV10 gave after the learned potential's quench.", "known_error": "It was about 4% under the measured density in 32 chalcogenide glasses and films.", "g_per_cm3": 4.93}, "thermal_conductivity": {"method": "Calculated by the harmonic theory of Allen and Feldman, in r²SCAN+rVV10 without spin, by our plane-wave PAW DFT code. That relaxed the cell's atoms again at its volume, to 0.003 eV/Å, and found its force constants by perturbation theory, at 300 eV and Γ. They were interpolated to 4×4×4 wavevectors, with the long-ranged forces of the Born charges. A mode's diffusivity sums its couplings to the others by the heat flux, and we gave that sum's delta function a Gaussian's standard deviation of 0.38 meV, which is four spacings of the lower half of the modes. The modes have Bose–Einstein statistics, and the structure is frozen at every temperature. Anharmonicity, the long free paths of sound waves, any electrons' heat and a film's interfaces are left out.", "known_error": "It usually reads low, and it failed its check on changes. For about 35 chalcogenide glasses and films at room temperature, it gave a median of about 0.75 of the measured value, and 0.6 to 1.15 for eight in ten. Most bulk selenides read about 0.7, as did Ge₂Sb₂Te₅, the best-measured film, while one laboratory's films and two Te-rich glasses mostly read high. It followed the changes among bulk Ge–Ga–Se glasses, but among like tellurides it did worse than assuming none. Other temperatures are unchecked, and many such glasses soften or crystallise below 600 K.", "at_300_k_w_per_m_k": 0.165, "along_x_y_and_z_at_300_k_w_per_m_k": [0.173, 0.142, 0.179], "by_temperature_w_per_m_k": {"100 K": 0.15, "150 K": 0.159, "200 K": 0.162, "250 K": 0.164, "300 K": 0.165, "400 K": 0.166, "500 K": 0.166, "600 K": 0.166}}, "dielectric_response": {"method": "Perturbation theory in r²SCAN+rVV10 by our DFT code, on one shifted k-point, with the ions' part from the harmonic modes at Γ. One soft mode can dominate that part in a cell.", "known_error": "These weren't checked against measurements, and defect levels in a quenched cell's gap can inflate them. In 99 chalcogenide cells the electronic constant was a median 6% above that of a method in VASP, and the static one 9%. In this cell, the program warned that the k-points may be too few for this response.", "electronic_dielectric_constant": 13.6, "static_dielectric_constant": 21.2, "mean_born_charges_e": {"As": -0.08, "Ge": 2.01, "Se": -1.99, "Te": -1.67}}, "run_times": ["r²SCAN+rVV10 relaxation, perturbation theory with a field and Allen–Feldman sums in our DFT code (100 atoms): 903 s on 16 vCPUs (AMD EPYC)."]}